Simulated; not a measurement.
{"formula": "Y6MnAs2", "space_group": "P-62m", "property": "Bader charges", "method": {"name": "r²SCAN+rVV10, with Bader's analysis of the density", "program": "our DFT code", "known_error": "In our tests on over 100 crystals, our DFT code's and VASP's mean charges of an element differed by 0.01 e in the median, and by about 0.3 e at most, in perchlorates, where our DFT code's match a calculation with all the electrons."}, "notes": ["Sites are numbered by element in the order of the structure's list, and are given only where an element's atoms differ by 0.05 e or more.", "A Bader charge is not an oxidation state: in a salt it's usually smaller, and in an alloy it also counts how the atoms share the space.", "Our own script averages the atoms' charges, and gives any maximum of the density on a bond between two like atoms of a non-metal or metalloid to those atoms.", "Electrons between the atoms, as in an electride, count as an atom's unless the density has a maximum there.", "The remaining notes are on the crystal's structure and ground state.", "r²SCAN+rVV10 can give a metal moments that are too large, or that the real one lacks, and can choose the wrong order."], "structure": {"cell": {"a": 7.858, "c": 4.291}, "sites": [["Y", "3f", 0.4126, 0, 0], ["Y", "3g", 0.7507, 0, 0.5], ["Mn", "1a", 0, 0, 0], ["As", "2d", "1/3", "2/3", 0.5]], "relaxed_in": "r²SCAN+rVV10", "starting_structure": "a calculated one from the Open Quantum Materials Database"}, "values": {"mean_charges_e": {"Y": 1.19, "Mn": -2.85, "As": -2.14}, "charges_of_unlike_sites_e": {"Y1": 1.26, "Y2": 1.12}, "mean_basin_volumes_Å3": {"Y": 20.1, "Mn": 37.6, "As": 35.6}}, "ground_state": {"method": "r²SCAN+rVV10", "program": "our DFT code", "energy_above_hull_meV_per_atom": 53, "magnetic_order": "ferrimagnetic"}, "run_times": {"this_property": ["Our DFT code, r²SCAN+rVV10 single point with Bader charges (9 atoms, 588 k-points, spin-polarised): 54 s on 16 vCPUs (AMD EPYC)."]}}